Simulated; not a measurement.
{"formula": "KInTi2O6", "space_group": "C2/c", "property": "refractive index and optical absorption", "method": {"name": "r²SCAN by independent particles, moved to HSE06's gap, without excitons, local fields, phonons or spin–orbit coupling", "program": "dft", "known_error": "In our tests on 54 crystals with direct gaps over 1.2 eV, it missed the refractive index measured below the gap by 3% on average, while Abbe numbers were about a quarter too high, and absorption near the edge was often only half the measured."}, "notes": ["The onsets share the error of HSE06's gap. In our tests on 35 oxides of early transition metals to which it gave over 4 eV, HSE06's gap was always wider than the measured one, mostly an edge of absorption, by 1.0 eV on average.", "Coordinates of k are in the reciprocal axes of the conventional cell.", "The remaining notes are on the crystal's structure and ground state.", "In a wide-gap oxide of Ti, V, Nb, Ta, Mo or W, the gap in r²SCAN is typically 0 to 15% below the measured edge of absorption, by our tests."], "structure": {"cell": {"a": 10.581, "b": 9.675, "c": 5.858, "beta": 106}, "sites": [["K", "4e", 0, 0.1901, 0.25], ["In", "4e", 0, 0.5894, 0.25], ["Ti", "8f", 0.2127, 0.0936, 0.8023], ["O", "8f", 0.1072, 0.4235, 0.1249], ["O", "8f", 0.1501, 0.0086, 0.0301], ["O", "8f", 0.1474, 0.2615, 0.7347]], "relaxed_in": "r²SCAN", "starting_structure": "a calculated one from the Open Quantum Materials Database"}, "values": {"refractive_index_at_long_wavelengths": 1.89, "electronic_permittivity": 3.59, "refractive_index_at_589_nm": 1.93, "refractive_index_at_589_nm_by_polarisation": {"at 31° from c": 1.9, "at 47° from a": 1.93, "along b": 1.97}, "birefringence_at_long_wavelengths": 0.065, "birefringence_at_589_nm": 0.071, "abbe_number": 33, "onset_of_direct_absorption_at_1_per_μm_eV": 5.49, "onset_above_band_gap_eV": 0.05, "onset_of_direct_absorption_at_10_per_μm_eV": 5.73, "direct_absorption_at_589_nm_per_μm": 0, "efficiency_of_an_ideal_solar_cell_0.5_μm_thick_by_direct_absorption_percent": 0.0}, "ground_state": {"method": "r²SCAN", "program": "dft", "energy_above_hull_meV_per_atom": 31, "magnetic_order": "none"}, "notes_on_the_results": {"notes": ["Every transition is moved up by 1.19 eV, which makes the least direct gap 5.48 eV, as in HSE06. The band gap in HSE06 is 5.44 eV, and without phonons nothing is absorbed between the two.", "The transition across r²SCAN's least direct gap, at a point near k = (0, 0.78, 0), is forbidden or nearly so: its Kane energy 2|p|²/m is under 0.01 eV. The first transition at that point whose mean Kane energy is 1 eV or more lies 1.20 eV higher.", "Some polarisation reaches 1 per μm at 5.48 eV, and at 5.58 eV all of them do, a spread of 0.09 eV. The first polarisation lies at 5° from c and the last at 30° from a, 82° apart.", "Up to 12 eV, the mean ε₂, smoothed by 0.1 eV, has peaks of 4.3 at 6.7 eV, 4.9 at 7.7 eV and 6.2 at 8.9 eV."]}, "run_times": {"this_property": ["HSE06 single point with band energies (20 atoms, 24 k-points, bands at 7 k-points): 22 s on 16 vCPUs (Intel Xeon).", "r²SCAN single point with independent-particle optics (20 atoms, 60 k-points, 30-point k-mesh for the optics, 164 bands, k·p interpolation between the k-points): 83 s on 4 vCPUs (Intel Xeon).", "r²SCAN single point with independent-particle optics (20 atoms, 60 k-points, 1 k-point for the optics, 56 empty bands): 1.9 min on 4 vCPUs (Intel Xeon).", "Together these used 19 vCPU-minutes."]}}